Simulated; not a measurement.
{"formula": "NiCo4S8", "space_group": "F-43m", "property": "band gap", "method": {"name": "HSE06, without phonons or spin–orbit coupling", "program": "dft", "known_error": "In our tests HSE06 left no gap in two magnets that are measured to have one of about 1 eV or more."}, "notes": ["The calculation keeps the crystal's symmetry, so it could miss a gap that needs orbitals or charges to order, or atoms to pair.", "The remaining notes are on the crystal's structure and ground state.", "Without a U, r²SCAN can turn an insulating sulfide or selenide with moments into a metal, as r²SCAN did GaV₄S₈ in our tests, though most such metals had no gap in HSE06 either."], "caution": "Some of these results are doubtful; see the notes after them.", "structure": {"cell": {"a": 9.316}, "sites": [["Ni", "4a", 0, 0, 0], ["Co", "16e", 0.3782, 0.3782, 0.3782], ["S", "16e", 0.134, 0.134, 0.134], ["S", "16e", 0.6146, 0.6146, 0.6146]], "relaxed_in": "r²SCAN", "starting_structure": "a calculated one from the Alexandria database"}, "values": {"band_gap_eV": 0.0, "sizes_of_the_largest_moments_within_atomic_spheres_μB": {"Ni": 1.3, "S": 0.12}}, "ground_state": {"method": "r²SCAN", "program": "dft", "energy_above_hull_meV_per_atom": 52, "band_gap_eV": 0.0, "magnetic_order": "antiferromagnetic", "kind_of_order_is_decided_in_this_method": false}, "notes_on_the_results": {"notes": ["HSE06's run for the gap ends with other moments than the ground state's: the net moment per formula unit goes from 0.00 to 0.33 μB.", "The remaining notes are on the crystal's structure and ground state.", "The magnetic order is undecided, since the lowest states are too close to rank with confidence. Only some starts reach its moments, and DFT often gives such a metal moments that the real one lacks, so this one's may not be real."]}, "run_times": {"this_property": ["HSE06 single point with band energies (26 atoms, 32 k-points, bands at 5 k-points, spin-polarised): 79 min on 16 vCPUs (AMD EPYC).", "HSE06 single point with band energies (26 atoms, 32 k-points, bands at 5 k-points, spin-polarised): 30 min on 32 vCPUs (AMD EPYC).", "PBEsol+U single point, 4 runs (26 atoms, 16 k-points, spin-polarised): 12 to 20 s each on 4 vCPUs (AMD EPYC), summing to 62 s.", "PBEsol+U search for the lowest filling of the orbitals (26 atoms, 16 k-points, spin-polarised, light settings): 62 s on 4 vCPUs (AMD EPYC).", "Together these used 37 vCPU-hours."]}}